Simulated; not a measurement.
{"formula": "BaPtSi2", "space_group": "R-3m", "property": "relaxed structure and formation energy", "method": {"name": "r²SCAN", "program": "dft", "known_error": "On alloys and other crystals with few anions or none in our tests, it missed measured formation enthalpies by 0.05 eV per atom and volumes by 1.5% on average. Its competing phases and elements may have used any of our builds. Put on one zero, their energies agreed within 0.13 meV per atom in nine of ten, but about one magnetic run in fifty ended in another state."}, "notes": ["A learned potential took the relaxation's first steps, and DFT finished it. No distortion of lower symmetry was looked for, except any that an order of spins or orbitals brings, so the crystal may be unstable against one.", "The values with spin–orbit coupling rest on a further run, with no atom moved. All the others leave it out.", "The hull is built from a list of measured and predicted phases of these elements, in the same method. Most of those were relaxed by a learned potential and then loosely by DFT, which in a few left the potential's cell as it was.", "In our tests the cohesive energies of 22 transition metals missed by 0.4 eV per atom on average, and a compound carries its elements' errors in proportion.", "The states at the Fermi level are averaged over about 0.1 eV.", "The formation energy is relative to bcc Ba, fcc Pt and diamond Si."], "values": {"formation_energy_eV_per_atom": -0.78, "energy_above_hull_meV_per_atom": 39, "cohesive_energy_eV_per_atom": 5.04, "band_gap_eV": 0.0, "states_at_fermi_level_per_eV_per_atom": 0.32, "unenhanced_sommerfeld_coefficient_mJ_per_K2_per_mol_of_atoms": 0.76, "density_g_per_cm3": 7.21, "volume_Å3_per_atom": 22.38, "magnetic_order": "none", "formation_energy_with_spin_orbit_eV_per_atom": -0.774, "band_gap_with_spin_orbit_eV": 0.0, "states_at_fermi_level_with_spin_orbit_per_eV_per_atom": 0.33, "dimensions_of_bonding": 3, "is_polar": false, "nearest_neighbours_Å": {"Pt–Si": 2.49, "Ba–Si": 3.32}, "neighbours": {"Ba": "8 Si (6 at 3.32 and 2 at 3.72 Å), 6 Pt at 3.85 Å and 6 Ba at 4.14 Å", "Pt": "6 Si at 2.49 Å", "Si": "3 Pt at 2.49 Å, 3 Si at 2.77 Å and 3 Ba at 3.32 Å [1 more Ba at 3.72 Å]"}, "lowest_mixture_of_other_formulas": [{"formula": "BaPt2Si2", "space_group": "C2/c", "share_of_atoms": 0.625, "formation_energy_eV_per_atom": -1.036, "structure_is_by_analogy": true}, {"formula": "BaSi2", "space_group": "Pnma", "share_of_atoms": 0.375, "formation_energy_eV_per_atom": -0.456, "structure_is_from": "the Materials Project"}], "energy_above_that_mixture_meV_per_atom": 39}, "structure": {"cell": {"a": 4.141, "c": 18.078}, "sites": [["Ba", "3a", 0, 0, 0], ["Pt", "3b", 0, 0, 0.5], ["Si", "6c", 0, 0, 0.2056]], "relaxed_in": "r²SCAN", "before_relaxation": {"source": "a calculated one from the Alexandria database", "space_group": "R-3m", "cell": {"a": 4.159, "c": 18.17}, "sites": [["Ba", "3a", 0, 0, 0], ["Pt", "3b", 0, 0, 0.5], ["Si", "6c", 0, 0, 0.2067]]}}, "notes_on_the_results": {"notes": ["Another structure of this formula, one from Alexandria in space group Pmmn, lies 17 meV per atom below the crystal. That structure has a formation energy of −0.797 eV per atom and 22.5 Å³ per atom, and is listed with 8 atoms in its primitive cell. On its own mesh of k-points, that structure's gap is zero in r²SCAN.", "No moments survive from a start with parallel spins."]}, "run_times": {"relaxation_and_ground_state": ["The learned potential PET-MAD, first guess at the structure, which DFT may not use (4 atoms): 9 s on 4 vCPUs (Intel Xeon).", "r²SCAN single point, 3 runs (4 atoms): from 5 s (392 k-points, spin-polarised, light settings) to 7 s (108 k-points, spin-polarised) on 4 vCPUs (Intel Xeon), summing to 18 s.", "r²SCAN relaxation (4 atoms, 500 k-points, 5 steps): 14 s on 4 vCPUs (Intel Xeon).", "r²SCAN relaxation (4 atoms, 2,560 k-points, 4 steps): 5 s on 16 vCPUs (AMD EPYC).", "r²SCAN single point with band energies (4 atoms, 500 k-points, bands at 264 k-points): 10 s on 4 vCPUs (AMD EPYC).", "r²SCAN single point with density of states (4 atoms, 1,568 k-points): 14 s on 4 vCPUs (Intel Xeon).", "r²SCAN+SOC single point with density of states (4 atoms, 1,568 k-points): 7 s on 16 vCPUs (AMD EPYC).", "Together these used 7.5 vCPU-minutes."]}}